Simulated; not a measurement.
{"formula": "C15H11ClN4", "space_group": "P-1", "property": "band gap", "method": {"name": "HSE06, without phonons or spin–orbit coupling, but for the values that name the coupling", "program": "dft", "known_error": ""}, "notes": ["Coordinates of k are in the reciprocal axes of the conventional cell."], "structure": {"cell": {"a": 6.631, "b": 7.132, "c": 13.776, "alpha": 78.08, "beta": 76.58, "gamma": 75.14}, "sites": [["C", "2i", 0.0016, 0.0608, 0.1641], ["C", "2i", 0.0098, 0.5508, 0.1734], ["C", "2i", 0.1066, 0.2583, 0.9778], ["C", "2i", 0.1054, 0.7639, 0.981], ["C", "2i", 0.1506, 0.3664, 0.8803], ["C", "2i", 0.2132, 0.0876, 0.1225], ["C", "2i", 0.2187, 0.5748, 0.1327], ["C", "2i", 0.2271, 0.7862, 0.5926], ["C", "2i", 0.2582, 0.8427, 0.489], ["C", "2i", 0.2663, 0.68, 0.0379], ["C", "2i", 0.3671, 0.2733, 0.5221], ["C", "2i", 0.3954, 0.3299, 0.4181], ["C", "2i", 0.4007, 0.7003, 0.6396], ["C", "2i", 0.4615, 0.8146, 0.4285], ["C", "2i", 0.4916, 0.8814, 0.3204], ["H", "2i", 0.0253, 0.5326, 0.752], ["H", "2i", 0.0322, 0.0234, 0.7612], ["H", "2i", 0.0672, 0.8132, 0.6369], ["H", "2i", 0.1252, 0.9119, 0.4518], ["H", "2i", 0.2577, 0.3949, 0.3834], ["H", "2i", 0.3127, 0.3828, 0.8503], ["H", "2i", 0.3431, 0.508, 0.1763], ["H", "2i", 0.3474, 0.118, 0.7216], ["H", "2i", 0.3777, 0.6607, 0.7212], ["H", "2i", 0.426, 0.702, 0.0064], ["H", "2i", 0.478, 0.961, 0.8571], ["N", "2i", 0.1524, 0.868, 0.8867], ["N", "2i", 0.265, 0.1804, 0.0305], ["N", "2i", 0.331, 0.944, 0.2755], ["N", "2i", 0.3731, 0.0165, 0.1766], ["Cl", "2i", 0.1097, 0.3099, 0.5916]], "relaxed_in": "r²SCAN+rVV10", "starting_structure": "a measured one from the Crystallography Open Database"}, "values": {"band_gap_eV": 2.82, "gap_type": "indirect, but nearly direct", "valence_top_at": "Γ", "conduction_bottom_at": "zone-boundary point k = (0.5, 0, 0)", "least_direct_gap_eV": 2.84, "least_direct_gap_at": "Γ", "band_gap_with_spin_orbit_eV": 2.82}, "ground_state": {"method": "r²SCAN+rVV10", "program": "dft", "energy_above_hull_meV_per_atom": 283, "band_gap_eV": 2.16, "magnetic_order": "none"}, "notes_on_the_results": {"notes": ["Spin–orbit coupling doesn't change the gap in r²SCAN on this structure, and so is taken not to change HSE06's."]}, "run_times": {"this_property": ["HSE06 single point with band energies (62 atoms, 18 k-points, bands at 8 k-points): 57 s on 32 vCPUs (Intel Xeon).", "r²SCAN single point, 2 runs (62 atoms): 7 s (24 k-points) and 30 s (72 k-points) on 16 vCPUs.", "r²SCAN single point with band energies, 2 runs (62 atoms, 24 k-points): 14 s (bands at 53 k-points) and 41 s (bands at 110 k-points) on 16 vCPUs.", "r²SCAN+SOC single point with band energies (62 atoms, 24 k-points, with a search for the band edges over many further k-points): 53 s on 16 vCPUs (Intel Xeon).", "Together these used 69 vCPU-minutes.", "Of these, the runs added for a study of the band edges with spin–orbit coupling (methods run: r²SCAN, r²SCAN+SOC) used 39 vCPU-minutes.", "A calculation may also rest on runs that weren't added for it."]}}